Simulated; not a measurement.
{"formula": "PuZrAs2", "space_group": "R-3m", "property": "orbital make-up of the electronic states", "method": {"name": "r²SCAN, with Löwdin's projections of the states", "program": "our DFT code", "known_error": "In our tests on 61 crystals, our DFT code and VASP agreed within 0.05 eV on a centre and 1 point on a share nine times in ten, but another choice of orbitals often changes a share by 10 to 60% of itself, and typically moves a centre by 0.1 eV, or by 0.3 for an early metal's d and 0.7 for a metal's p."}, "notes": ["Our DFT code projects the states on free atoms' orbitals, made orthogonal by Löwdin's method, and our own script averages over energy, so counts and shares are approximate.", "A shell's centre is the mean energy of the middle 80% of its filled states, over all its element's atoms, and its marks are the means around their 10% and 90% points. Its count includes its share of the bonds, so a formally empty shell has one too.", "Energies are from the Fermi level, and states are counted down to −12 eV, or −17 for Pu 6d, Zr 4d, As 4s and As 4p. A shell may have gaps between its marks, so its centre is a mean and needn't be a level. Weight in a distant band can pull a mark far out, and the centre too.", "In reality the 5f states of Pu are much changed by spin–orbit coupling and by correlation, which are left out, so their figures are only a rough guide.", "Densities of states are of both spins, and are converged to about 5%, except beside narrow peaks and in dips. Those at the Fermi level are averaged over about 0.1 eV, so beside a steep edge they take in its tail.", "The rest of the states lies in shells that aren't named, such as most elements' outer s, or in no orbital, as between the atoms. Most metals' empty p shells aren't projected on, so their neighbours' counts and shares take in part of that weight.", "The d shell of Pu is wide enough to take in part of the neighbours' states, so its weight in the filled states and at the Fermi level can be too high.", "The remaining notes are on the crystal's structure and ground state.", "A partly filled 5f shell has several states in r²SCAN, and a calculation can end in one that is up to 0.1 eV per atom above the lowest, with another gap and another ranking of the magnetic orders. In our tests, r²SCAN's volumes for metals with moments on plutonium ran from 6% too small to 10% too large.", "The ground state's moments on plutonium are the spins alone, without the orbital moments that spin–orbit coupling brings. The real moments on plutonium, and their order, may be quite different, and in many such metals they vanish.", "DFT can miss strong correlation in the 5f bands of plutonium, so the real states at the Fermi level may be quite different.", "r²SCAN can give a metal moments that are too large, or that the real one lacks, and can choose the wrong order."], "caution": "Some of these results are doubtful; see the notes after them.", "structure": {"cell": {"a": 3.965, "c": 19.941}, "sites": [["Pu", "3a", 0, 0, 0], ["Zr", "3b", 0, 0, 0.5], ["As", "6c", 0, 0, 0.244]], "relaxed_in": "r²SCAN", "starting_structure": "a calculated one from the Alexandria database"}, "values": {"filled_shells": {"Pu 6d": {"electrons_per_atom": 2.4, "centre_eV": null, "lower_mark_eV": null, "upper_mark_eV": -1.1}, "Pu 5f": {"electrons_per_atom": 5.4, "centre_eV": -1.09, "lower_mark_eV": -2.2, "upper_mark_eV": -0.4}, "Zr 4d": {"electrons_per_atom": 2.9, "centre_eV": -3.08, "lower_mark_eV": null, "upper_mark_eV": -0.9}, "As 4s": {"electrons_per_atom": 1.4, "centre_eV": -11.25, "lower_mark_eV": -11.8, "upper_mark_eV": -10.2}, "As 4p": {"electrons_per_atom": 3.6, "centre_eV": -3.33, "lower_mark_eV": -4.8, "upper_mark_eV": -2.0}}, "states_at_the_fermi_level_per_eV_per_atom": 0.18, "mean_states_per_eV_per_atom_in_ranges_from_the_fermi_level": {"−1.5 to 0 eV": 0.88, "−0.3 to 0 eV": 0.1, "0 to 0.3 eV": 1.14, "0 to 1.5 eV": 0.79}, "shares_at_the_fermi_level_percent": {"Pu 5f": 66, "Zr 4d": 21, "As 4p": 6, "Pu 6d": 6, "the rest": 1}, "states_at_the_fermi_level_per_eV_per_atom_of_its_element": {"Pu 6d": 0.04, "Pu 5f": 0.46, "Zr 4d": 0.15, "As 4s": 0.001, "As 4p": 0.023}}, "ground_state": {"method": "r²SCAN", "program": "our DFT code", "energy_above_hull_meV_per_atom": 0, "magnetic_order": "antiferromagnetic"}, "notes_on_the_results": {"notes": ["Part of Pu 6d lies far down, among the s bands, which pull its lower mark down to −11.3 eV, and can pull its centre too, which comes out at −4.17 eV, so neither is given as a value.", "Part of Zr 4d lies far down, among the s bands, which pull its lower mark down to −7.6 eV, so that isn't given as a value.", "Averaged over about 0.1 eV, the curve that gives the ranges' means has 0.568 at its own Fermi level, so the figures at the Fermi level depend much on how the states are smeared and sampled.", "Within 1.5 eV of the Fermi level the density of states, per eV and atom and averaged over about 0.1 eV, is highest (2.27) at −1.05 eV. It stays above half of that from −1.18 to −0.88 eV. Within 1.5 eV of the Fermi level it is lowest (0.092) at −0.15 eV.", "The remaining notes are on the crystal's structure and ground state.", "The ground state's bands, in r²SCAN, touch or overlap only slightly, and that functional can close a real gap."]}, "run_times": {"this_property": ["Our DFT code, r²SCAN single point with density of states (8 atoms, 10×10×10 k-mesh, 19×19×19 k-mesh for the density of states, spin-polarised): 7.0 min on 16 vCPUs (Intel Xeon)."]}}